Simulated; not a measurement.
{"material": "amorphous Be₂Nb₂O₇ on Si", "family": "amorphous insulators on silicon, germanium and other cubic channels", "design": {"channel": "Si", "host": "Nb", "guest": "Be", "share": 0.5, "nitrogen": 0}, "what": "one periodic stack of amorphous Be₂Nb₂O₇ and Si(001), with two interfaces", "formula": "Be22Nb22O93Si88", "method": "A stack is periodic, with two abrupt interfaces on Si(001), and has no native oxide, interlayer, hydrogen or fixed charge. The insulator has just enough extra anions to take the electrons of the faces' cut bonds. The insulator was melted and quenched between the faces by the learned potential PET-MAD, with every mass set to 25 u, under restraints that keep the channel whole, its back bonds free of anions, the anions apart and the film unpolarised. Then r²SCAN relaxed it for up to about eight steps at one k-point, with the channel's inner planes held, and lined up the two sides by the potentials at their atoms. The insulator's edges are medians over 6 cells of the glass alone, which PET-MAD quenched and r²SCAN relaxed. They are from PBE0 with 1/ε∞ of exact exchange, in one snapshot of PET-MAD's zero-point and 300 K vibrations. The channel's edges are HSE06's at r²SCAN's lattice, with the valence edge raised as spin–orbit coupling raises r²SCAN's. The code is our DFT code, but for the channel's lattice and spin–orbit shift and the glass's ε∞, which are VASP's.", "check_against_measurements": {"summary": "This method failed its check, against internal photoemission from one group on 12 channels and photoemission from seven groups on silicon. Between channels, a change in the insulator's conduction edge over the channel's valence edge was 0.68 eV off (root mean square), where 0.5 was allowed and predicting no change gives 0.70. A change of insulator was 0.69 eV off for electrons, against 0.64, and 0.87 for holes, against 0.92. Without silica, both were about twice as far off as predicting no change. Against internal photoemission, the conduction edges of insulators other than silica lay 0.5 eV too low on silicon, on average, and 0.5 eV too high on germanium. Barriers for holes were 0.7 eV too high on average, and Al₂O₃'s and HfO₂'s on silicon 0.9 to 2.3 eV too high. Nine of the alloy channels weren't compared, SiGe among them. The channel's gap, which the barrier for electrons subtracts, is unchecked, as are the density, the permittivity and the bonds.", "properties": {}}, "caveats": ["The potential feels no long-range field, and it sets where the ions near the interface end up, and so the interface's dipole. Melting eight pairs again in r²SCAN moved their mean barriers by up to 0.7 eV, and the standard errors leave that out.", "A stack has a gap if r²SCAN gives it over 0.3 eV at its one k-point. The others are averaged in, and the mean is unsound if they are the majority.", "By our own rule, a cell is partly crystallised if its cations' strongest Bragg peak is over half a perfect crystal's. Glassy ones have 0.15 to 0.4 of it, and some lie between.", "The hybrid's gaps of these glasses can miss those of real films by about 2 eV either way. Silica's is 9.9 eV against a measured 8.9 (Afanas'ev and Stesmans, 2000)."], "this_stack": {"electron_barrier_ev": null, "hole_barrier_ev": null, "r2scan_gap_at_one_k_point_ev": 0.006}, "mean_of_all_stacks": {"electron_barrier_ev": null, "hole_barrier_ev": null, "percent_with_a_gap": 30.0}, "partly_crystallised": false, "strongest_bragg_peak_of_the_cations": 0.204, "mean_atom_of_the_channel_faces": {"bonds_to_insulator_anions": 2.0, "bonds_to_insulator_cations": 0.0, "bonds_along_the_face": 0.0, "share_with_under_four_bonds": 0.0}, "largest_force_left_ev_angstrom": 0.137, "quench_ps": 14.7, "structure_from_learned_potential": {"lattice_angstrom": [[10.88, 0.0, 0.0], [0.0, 10.88, 0.0], [0.0, 0.0, 32.138]], "sites_fractional": [["Si", 0.9959, 0.0097, 0.4201], ["Si", 0.3003, 0.2902, 0.4317], ["Si", 0.0251, 0.5203, 0.4267], ["Si", 0.2221, 0.7337, 0.4246], ["Si", 0.5174, 0.0197, 0.4243], ["Si", 0.7276, 0.2178, 0.4229], ["Si", 0.5005, 0.4996, 0.4176], ["Si", 0.7089, 0.7024, 0.4318], ["Si", 0.1362, 0.3741, 0.3863], ["Si", 0.3773, 0.1338, 0.3834], ["Si", 0.1199, 0.8755, 0.3804], ["Si", 0.3685, 0.629, 0.3809], ["Si", 0.6285, 0.369, 0.3802], ["Si", 0.8675, 0.122, 0.3773], ["Si", 0.6222, 0.8633, 0.3861], ["Si", 0.8685, 0.6198, 0.3859], ["Si", 0.0028, 0.2533, 0.3408], ["Si", 0.2514, 0.0025, 0.3405], ["Si", 0.9936, 0.7466, 0.3402], ["Si", 0.2475, 0.499, 0.3391], ["Si", 0.5001, 0.2488, 0.338], ["Si", 0.7429, 0.9906, 0.3391], ["Si", 0.4974, 0.7515, 0.3395], ["Si", 0.7531, 0.4978, 0.3394], ["Si", 0.125, 0.125, 0.2962], ["Si", 0.375, 0.375, 0.2962], ["Si", 0.125, 0.625, 0.2962], ["Si", 0.375, 0.875, 0.2962], ["Si", 0.625, 0.125, 0.2962], ["Si", 0.875, 0.375, 0.2962], ["Si", 0.625, 0.625, 0.2962], ["Si", 0.875, 0.875, 0.2962], ["Si", 0.0, 0.0, 0.2539], ["Si", 0.25, 0.25, 0.2539], ["Si", 0.0, 0.5, 0.2539], ["Si", 0.25, 0.75, 0.2539], ["Si", 0.5, 0.0, 0.2539], ["Si", 0.75, 0.25, 0.2539], ["Si", 0.5, 0.5, 0.2539], ["Si", 0.75, 0.75, 0.2539], ["Si", 0.125, 0.375, 0.2116], ["Si", 0.375, 0.125, 0.2116], ["Si", 0.125, 0.875, 0.2116], ["Si", 0.375, 0.625, 0.2116], ["Si", 0.625, 0.375, 0.2116], ["Si", 0.875, 0.125, 0.2116], ["Si", 0.625, 0.875, 0.2116], ["Si", 0.875, 0.625, 0.2116], ["Si", 0.0, 0.25, 0.1693], ["Si", 0.25, 0.0, 0.1693], ["Si", 0.0, 0.75, 0.1693], ["Si", 0.25, 0.5, 0.1693], ["Si", 0.5, 0.25, 0.1693], ["Si", 0.75, 0.0, 0.1693], ["Si", 0.5, 0.75, 0.1693], ["Si", 0.75, 0.5, 0.1693], ["Si", 0.125, 0.125, 0.1269], ["Si", 0.375, 0.375, 0.1269], ["Si", 0.125, 0.625, 0.1269], ["Si", 0.375, 0.875, 0.1269], ["Si", 0.625, 0.125, 0.1269], ["Si", 0.875, 0.375, 0.1269], ["Si", 0.625, 0.625, 0.1269], ["Si", 0.875, 0.875, 0.1269], ["Si", 0.0001, 0.9979, 0.0841], ["Si", 0.252, 0.2506, 0.084], ["Si", 0.9989, 0.496, 0.0843], ["Si", 0.2535, 0.7491, 0.0844], ["Si", 0.5012, 0.9982, 0.0841], ["Si", 0.7496, 0.2542, 0.0841], ["Si", 0.4968, 0.5004, 0.0833], ["Si", 0.7513, 0.7513, 0.0839], ["Si", 0.1222, 0.3708, 0.0413], ["Si", 0.377, 0.1236, 0.0419], ["Si", 0.1307, 0.8736, 0.0424], ["Si", 0.3766, 0.6288, 0.0394], ["Si", 0.6219, 0.376, 0.0405], ["Si", 0.8777, 0.13, 0.0432], ["Si", 0.6283, 0.8774, 0.0408], ["Si", 0.8737, 0.6204, 0.0423], ["Si", 0.0207, 0.2241, 0.9974], ["Si", 0.2363, 0.0173, 0.9991], ["Si", 0.0257, 0.7223, 0.0038], ["Si", 0.2273, 0.5161, 0.0006], ["Si", 0.5223, 0.2246, 0.9988], ["Si", 0.7369, 0.0271, 0.0008], ["Si", 0.518, 0.7429, 0.9963], ["Si", 0.7204, 0.5274, 0.9996], ["O", 0.2997, 0.9728, 0.9573], ["O", 0.8159, 0.3225, 0.8901], ["O", 0.3616, 0.832, 0.7003], ["O", 0.4657, 0.2719, 0.9535], ["O", 0.1733, 0.7189, 0.5959], ["O", 0.3041, 0.8357, 0.5521], ["O", 0.6308, 0.743, 0.7451], ["Be", 0.9589, 0.8323, 0.573], ["O", 0.5744, 0.4509, 0.8842], ["Nb", 0.3074, 0.706, 0.8042], ["O", 0.5694, 0.0552, 0.8047], ["Nb", 0.7386, 0.4728, 0.8962], ["Be", 0.2758, 0.6996, 0.5638], ["O", 0.3396, 0.1121, 0.7742], ["O", 0.8881, 0.5346, 0.8576], ["O", 0.8624, 0.3511, 0.5564], ["Be", 0.9234, 0.4687, 0.7117], ["O", 0.9765, 0.4609, 0.4715], ["O", 0.4714, 0.8044, 0.9545], ["Nb", 0.9983, 0.5086, 0.8123], ["O", 0.2735, 0.8001, 0.467], ["Be", 0.8697, 0.8409, 0.4844], ["Nb", 0.4839, 0.188, 0.5608], ["O", 0.1755, 0.7545, 0.7604], ["O", 0.3378, 0.4261, 0.8669], ["O", 0.2351, 0.0463, 0.7108], ["Nb", 0.3738, 0.0285, 0.8384], ["O", 0.7349, 0.9953, 0.7363], ["Be", 0.7075, 0.3573, 0.7361], ["Nb", 0.2733, 0.4134, 0.6993], ["O", 0.9314, 0.7398, 0.6078], ["O", 0.6956, 0.6203, 0.8142], ["O", 0.968, 0.2667, 0.9537], ["O", 0.2585, 0.2299, 0.4748], ["O", 0.4014, 0.321, 0.5906], ["O", 0.6, 0.5959, 0.4412], ["Be", 0.2263, 0.445, 0.8373], ["Nb", 0.4746, 0.2511, 0.7831], ["Be", 0.0524, 0.2405, 0.6559], ["Nb", 0.6075, 0.5105, 0.6677], ["Be", 0.4719, 0.4804, 0.8503], ["O", 0.3582, 0.3285, 0.7462], ["O", 0.105, 0.3732, 0.8322], ["O", 0.7936, 0.2661, 0.4661], ["O", 0.1948, 0.535, 0.7253], ["Be", 0.191, 0.0322, 0.6631], ["O", 0.8309, 0.3629, 0.7124], ["Be", 0.6512, 0.1157, 0.7181], ["Nb", 0.7244, 0.0494, 0.632], ["O", 0.9603, 0.7854, 0.9644], ["Be", 0.4008, 0.9077, 0.9327], ["O", 0.4051, 0.4002, 0.4412], ["O", 0.9707, 0.5327, 0.753], ["O", 0.7672, 0.7493, 0.4746], ["O", 0.0714, 0.9385, 0.5795], ["O", 0.7294, 0.1635, 0.6756], ["Nb", 0.3869, 0.9635, 0.734], ["Nb", 0.3808, 0.4855, 0.6073], ["Be", 0.0491, 0.9479, 0.5292], ["O", 0.7362, 0.6581, 0.8956], ["O", 0.7673, 0.8431, 0.806], ["O", 0.6286, 0.1245, 0.9868], ["O", 0.9834, 0.7644, 0.883], ["O", 0.8561, 0.1055, 0.8119], ["O", 0.016, 0.4888, 0.5958], ["Nb", 0.7419, 0.7947, 0.7067], ["O", 0.6997, 0.3911, 0.6467], ["Be", 0.9312, 0.2598, 0.9084], ["O", 0.5177, 0.0488, 0.7135], ["O", 0.3794, 0.067, 0.5407], ["O", 0.57, 0.2514, 0.5221], ["Nb", 0.8222, 0.7283, 0.8518], ["O", 0.8988, 0.3584, 0.7998], ["Be", 0.1302, 0.1087, 0.8904], ["O", 0.381, 0.8856, 0.7917], ["O", 0.0521, 0.0023, 0.9136], ["Nb", 0.0453, 0.6261, 0.6259], ["Nb", 0.3385, 0.3325, 0.9188], ["Be", 0.253, 0.8172, 0.6699], ["O", 0.4278, 0.9563, 0.8858], ["O", 0.9397, 0.8578, 0.527], ["O", 0.7613, 0.4716, 0.9546], ["O", 0.0952, 0.1705, 0.7741], ["O", 0.4141, 0.6454, 0.7562], ["O", 0.6247, 0.1178, 0.4382], ["Nb", 0.9904, 0.2212, 0.8158], ["Nb", 0.3152, 0.9359, 0.5036], ["O", 0.6314, 0.2385, 0.7494], ["Nb", 0.9144, 0.3253, 0.5027], ["O", 0.1937, 0.5618, 0.8129], ["O", 0.6982, 0.9012, 0.6591], ["O", 0.981, 0.5585, 0.6785], ["O", 0.6192, 0.633, 0.9885], ["Be", 0.2104, 0.1291, 0.7511], ["O", 0.0336, 0.2144, 0.5105], ["O", 0.4448, 0.6195, 0.8316], ["O", 0.7987, 0.889, 0.8801], ["O", 0.3387, 0.5756, 0.5615], ["O", 0.1281, 0.1199, 0.9916], ["O", 0.8126, 0.9855, 0.9597], ["O", 0.0804, 0.1195, 0.4368], ["O", 0.0143, 0.1926, 0.874], ["O", 0.157, 0.0061, 0.5037], ["O", 0.2123, 0.7834, 0.8446], ["Be", 0.1369, 0.1531, 0.4791], ["O", 0.7166, 0.651, 0.6752], ["O", 0.9194, 0.9304, 0.4527], ["O", 0.2172, 0.0588, 0.8527], ["O", 0.1377, 0.7325, 0.6764], ["O", 0.4501, 0.9719, 0.4672], ["O", 0.2272, 0.2163, 0.9132], ["O", 0.4432, 0.4304, 0.6733], ["O", 0.5961, 0.0974, 0.5971], ["Be", 0.0153, 0.0376, 0.6097], ["O", 0.1251, 0.6193, 0.9871], ["Nb", 0.5647, 0.5895, 0.7784], ["Be", 0.9308, 0.3749, 0.5981], ["Be", 0.0744, 0.7558, 0.8468], ["Nb", 0.9236, 0.9014, 0.9219], ["O", 0.2761, 0.4462, 0.9574], ["O", 0.8726, 0.0379, 0.6066], ["Be", 0.1962, 0.8692, 0.5952], ["Nb", 0.0637, 0.6786, 0.7269], ["O", 0.5152, 0.4128, 0.8042], ["O", 0.2396, 0.9213, 0.6381], ["O", 0.0858, 0.1072, 0.6435], ["O", 0.1226, 0.6292, 0.4404], ["O", 0.153, 0.3029, 0.6847], ["O", 0.5259, 0.5795, 0.6201], ["O", 0.4279, 0.2056, 0.8393], ["O", 0.9849, 0.6927, 0.8128], ["Be", 0.8104, 0.3035, 0.6675], ["O", 0.2426, 0.5046, 0.6415], ["Nb", 0.7288, 0.0013, 0.7943], ["O", 0.9299, 0.2969, 0.6391], ["O", 0.9067, 0.7732, 0.7228], ["O", 0.6272, 0.4821, 0.7323]]}, "structure_after_r2scan": {"lattice_angstrom": [[10.88, 0.0, 0.0], [0.0, 10.88, 0.0], [0.0, 0.0, 32.138]], "sites_fractional": [["Si", 0.9996, 0.0059, 0.4201], ["Si", 0.3016, 0.2903, 0.4309], ["Si", 0.0275, 0.5227, 0.4257], ["Si", 0.2209, 0.7373, 0.4209], ["Si", 0.5214, 0.0215, 0.4239], ["Si", 0.7299, 0.222, 0.4223], ["Si", 0.5013, 0.501, 0.4168], ["Si", 0.7115, 0.7029, 0.4307], ["Si", 0.137, 0.3742, 0.3863], ["Si", 0.3782, 0.1331, 0.3835], ["Si", 0.1179, 0.8753, 0.3777], ["Si", 0.3694, 0.6303, 0.3798], ["Si", 0.6292, 0.3698, 0.3795], ["Si", 0.8707, 0.1232, 0.378], ["Si", 0.6238, 0.8643, 0.3859], ["Si", 0.8691, 0.6189, 0.3852], ["Si", 0.0039, 0.2536, 0.3408], ["Si", 0.2522, 0.0032, 0.3401], ["Si", 0.9922, 0.7451, 0.3393], ["Si", 0.2479, 0.4989, 0.3391], ["Si", 0.5003, 0.2485, 0.3381], ["Si", 0.7448, 0.9925, 0.3396], ["Si", 0.4992, 0.7526, 0.3392], ["Si", 0.7531, 0.4979, 0.3389], ["Si", 0.125, 0.125, 0.2962], ["Si", 0.375, 0.375, 0.2962], ["Si", 0.125, 0.625, 0.2962], ["Si", 0.375, 0.875, 0.2962], ["Si", 0.625, 0.125, 0.2962], ["Si", 0.875, 0.375, 0.2962], ["Si", 0.625, 0.625, 0.2962], ["Si", 0.875, 0.875, 0.2962], ["Si", 0.0, 0.0, 0.2539], ["Si", 0.25, 0.25, 0.2539], ["Si", 0.0, 0.5, 0.2539], ["Si", 0.25, 0.75, 0.2539], ["Si", 0.5, 0.0, 0.2539], ["Si", 0.75, 0.25, 0.2539], ["Si", 0.5, 0.5, 0.2539], ["Si", 0.75, 0.75, 0.2539], ["Si", 0.125, 0.375, 0.2116], ["Si", 0.375, 0.125, 0.2116], ["Si", 0.125, 0.875, 0.2116], ["Si", 0.375, 0.625, 0.2116], ["Si", 0.625, 0.375, 0.2116], ["Si", 0.875, 0.125, 0.2116], ["Si", 0.625, 0.875, 0.2116], ["Si", 0.875, 0.625, 0.2116], ["Si", 0.0, 0.25, 0.1693], ["Si", 0.25, 0.0, 0.1693], ["Si", 0.0, 0.75, 0.1693], ["Si", 0.25, 0.5, 0.1693], ["Si", 0.5, 0.25, 0.1693], ["Si", 0.75, 0.0, 0.1693], ["Si", 0.5, 0.75, 0.1693], ["Si", 0.75, 0.5, 0.1693], ["Si", 0.125, 0.125, 0.1269], ["Si", 0.375, 0.375, 0.1269], ["Si", 0.125, 0.625, 0.1269], ["Si", 0.375, 0.875, 0.1269], ["Si", 0.625, 0.125, 0.1269], ["Si", 0.875, 0.375, 0.1269], ["Si", 0.625, 0.625, 0.1269], ["Si", 0.875, 0.875, 0.1269], ["Si", 0.9997, 0.9983, 0.0842], ["Si", 0.2514, 0.2516, 0.0843], ["Si", 0.9978, 0.4974, 0.0847], ["Si", 0.2518, 0.7506, 0.0842], ["Si", 0.5009, 0.9989, 0.0842], ["Si", 0.7496, 0.2544, 0.0844], ["Si", 0.4965, 0.5009, 0.0834], ["Si", 0.7502, 0.7527, 0.0843], ["Si", 0.1214, 0.3725, 0.0417], ["Si", 0.3764, 0.1249, 0.0422], ["Si", 0.1291, 0.8759, 0.0415], ["Si", 0.3764, 0.6301, 0.0396], ["Si", 0.6227, 0.3769, 0.0403], ["Si", 0.8777, 0.1308, 0.0434], ["Si", 0.6275, 0.8778, 0.0406], ["Si", 0.873, 0.6233, 0.0426], ["Si", 0.0208, 0.2264, 0.9986], ["Si", 0.2359, 0.0207, 0.9993], ["Si", 0.0239, 0.7243, 0.0036], ["Si", 0.225, 0.5201, 0.0023], ["Si", 0.5233, 0.2246, 0.9996], ["Si", 0.7358, 0.0287, 0.0019], ["Si", 0.5175, 0.7428, 0.9969], ["Si", 0.7201, 0.5309, 0.0006], ["O", 0.2993, 0.978, 0.957], ["O", 0.8249, 0.3335, 0.8887], ["O", 0.3631, 0.846, 0.7024], ["O", 0.4674, 0.2747, 0.9541], ["O", 0.184, 0.7349, 0.5973], ["O", 0.3352, 0.8215, 0.543], ["O", 0.6299, 0.7514, 0.7455], ["Be", 0.9606, 0.8289, 0.5743], ["O", 0.5828, 0.4568, 0.8843], ["Nb", 0.3086, 0.7132, 0.8053], ["O", 0.5674, 0.0702, 0.8046], ["Nb", 0.7448, 0.4811, 0.8975], ["Be", 0.2844, 0.7079, 0.565], ["O", 0.3379, 0.1184, 0.7769], ["O", 0.8959, 0.5496, 0.8589], ["O", 0.87, 0.358, 0.5563], ["Be", 0.9225, 0.4747, 0.7129], ["O", 0.9798, 0.4652, 0.4708], ["O", 0.4705, 0.8048, 0.9548], ["Nb", 0.0027, 0.517, 0.8139], ["O", 0.271, 0.815, 0.4608], ["Be", 0.876, 0.8373, 0.4848], ["Nb", 0.4777, 0.1918, 0.561], ["O", 0.1849, 0.7577, 0.7616], ["O", 0.342, 0.4315, 0.869], ["O", 0.2325, 0.0561, 0.7143], ["Nb", 0.3727, 0.0321, 0.8407], ["O", 0.7343, 0.0072, 0.7376], ["Be", 0.7082, 0.3655, 0.7383], ["Nb", 0.274, 0.4185, 0.7021], ["O", 0.9456, 0.7383, 0.61], ["O", 0.7023, 0.6278, 0.8127], ["O", 0.9664, 0.2716, 0.955], ["O", 0.2605, 0.2304, 0.4743], ["O", 0.3994, 0.3264, 0.5921], ["O", 0.6011, 0.5974, 0.4398], ["Be", 0.2288, 0.4521, 0.841], ["Nb", 0.4763, 0.2545, 0.786], ["Be", 0.0489, 0.2493, 0.6579], ["Nb", 0.6086, 0.5172, 0.6687], ["Be", 0.4747, 0.4845, 0.8523], ["O", 0.3602, 0.3303, 0.7475], ["O", 0.1085, 0.3792, 0.8344], ["O", 0.7924, 0.2743, 0.4655], ["O", 0.1938, 0.5364, 0.729], ["Be", 0.1811, 0.0424, 0.6685], ["O", 0.8288, 0.3706, 0.713], ["Be", 0.6508, 0.1271, 0.7196], ["Nb", 0.7176, 0.0575, 0.6335], ["O", 0.9578, 0.7789, 0.9621], ["Be", 0.4009, 0.9099, 0.9345], ["O", 0.4052, 0.4021, 0.4399], ["O", 0.9673, 0.5372, 0.7542], ["O", 0.7724, 0.7478, 0.4734], ["O", 0.0637, 0.9449, 0.5828], ["O", 0.7258, 0.1731, 0.6766], ["Nb", 0.3888, 0.9744, 0.7371], ["Nb", 0.3795, 0.4906, 0.6095], ["Be", 0.0518, 0.9474, 0.5308], ["O", 0.7348, 0.6667, 0.894], ["O", 0.7634, 0.8552, 0.8067], ["O", 0.6282, 0.1247, 0.9858], ["O", 0.9849, 0.7766, 0.8798], ["O", 0.8568, 0.1164, 0.812], ["O", 0.0252, 0.4911, 0.5982], ["Nb", 0.742, 0.8015, 0.7076], ["O", 0.698, 0.3976, 0.6463], ["Be", 0.9334, 0.2657, 0.91], ["O", 0.5158, 0.0622, 0.715], ["O", 0.3762, 0.0711, 0.5408], ["O", 0.5619, 0.2526, 0.5213], ["Nb", 0.8224, 0.7399, 0.8519], ["O", 0.9017, 0.3673, 0.8017], ["Be", 0.1314, 0.1116, 0.8934], ["O", 0.3873, 0.895, 0.794], ["O", 0.0542, 0.0046, 0.9161], ["Nb", 0.0594, 0.6243, 0.6297], ["Nb", 0.3385, 0.3374, 0.9214], ["Be", 0.2489, 0.8243, 0.6755], ["O", 0.429, 0.9596, 0.8873], ["O", 0.9459, 0.8517, 0.528], ["O", 0.7683, 0.479, 0.9551], ["O", 0.0949, 0.1806, 0.7767], ["O", 0.4185, 0.6571, 0.7573], ["O", 0.6287, 0.1201, 0.4368], ["Nb", 0.9924, 0.2315, 0.8189], ["Nb", 0.3207, 0.9349, 0.5017], ["O", 0.635, 0.2464, 0.7513], ["Nb", 0.9161, 0.3307, 0.502], ["O", 0.1953, 0.57, 0.8171], ["O", 0.695, 0.909, 0.6605], ["O", 0.9831, 0.5628, 0.6802], ["O", 0.6185, 0.6335, 0.9868], ["Be", 0.2103, 0.1386, 0.7541], ["O", 0.0321, 0.2159, 0.5067], ["O", 0.4506, 0.6214, 0.8319], ["O", 0.7984, 0.8965, 0.8812], ["O", 0.3323, 0.5759, 0.5639], ["O", 0.1285, 0.1237, 0.9907], ["O", 0.8136, 0.9881, 0.9605], ["O", 0.0938, 0.1087, 0.4357], ["O", 0.0154, 0.1947, 0.8762], ["O", 0.1588, 0.0051, 0.5065], ["O", 0.213, 0.7982, 0.8435], ["Be", 0.1405, 0.1496, 0.4787], ["O", 0.7179, 0.6551, 0.6765], ["O", 0.9245, 0.93, 0.454], ["O", 0.216, 0.0635, 0.8545], ["O", 0.1391, 0.7347, 0.6803], ["O", 0.4604, 0.9739, 0.4678], ["O", 0.2273, 0.2212, 0.9147], ["O", 0.4404, 0.4403, 0.6751], ["O", 0.5917, 0.1036, 0.5978], ["Be", 0.0062, 0.0463, 0.6123], ["O", 0.1238, 0.6219, 0.9867], ["Nb", 0.566, 0.5958, 0.7799], ["Be", 0.9333, 0.3812, 0.5987], ["Be", 0.0757, 0.7675, 0.844], ["Nb", 0.9241, 0.9054, 0.9236], ["O", 0.2743, 0.452, 0.9584], ["O", 0.8652, 0.0503, 0.6074], ["Be", 0.1713, 0.8751, 0.6054], ["Nb", 0.0593, 0.684, 0.7317], ["O", 0.5181, 0.4149, 0.8055], ["O", 0.2256, 0.9293, 0.6444], ["O", 0.0767, 0.1137, 0.6468], ["O", 0.1237, 0.6332, 0.4384], ["O", 0.1533, 0.3105, 0.6849], ["O", 0.5255, 0.5834, 0.6209], ["O", 0.4268, 0.2099, 0.8414], ["O", 0.9902, 0.7032, 0.809], ["Be", 0.8071, 0.312, 0.6681], ["O", 0.24, 0.5181, 0.644], ["Nb", 0.7282, 0.0144, 0.7952], ["O", 0.9278, 0.3054, 0.64], ["O", 0.9088, 0.783, 0.7227], ["O", 0.6271, 0.4885, 0.7337]]}, "definitions": "The barrier for holes is the channel's valence edge less the insulator's, and that for electrons is the insulator's conduction edge less the channel's. By our own rule, the glass's valence edge passes over one filled level for every 20 anions, which in oxides usually puts it 0.2 to 0.7 eV under the highest, and with nitrogen can put it further. Its conduction edge passes over up to as many empty levels that are spread over fewer than ten atoms.", "notes_on_the_results": {"why_null": "Most of this design's stacks have no gap, so charge can cross their interfaces and pin the line-up. The mean barriers are left null, as are those of each stack with no gap."}, "run_times": ["r²SCAN and HSE06 on the channel's crystal in our DFT code (8 atoms): 26 s on 16 vCPUs (Intel Xeon).", "melt, quench and vibrations of the glass with PET-MAD, 6 runs (110 atoms): 2,568 to 3,094 s each on 4 vCPUs (AMD EPYC).", "r²SCAN relaxation of the glass in our DFT code, 6 runs (110 atoms): 156 to 408 s each on 16 vCPUs (AMD EPYC, Intel Xeon).", "levels of the glass in our DFT code, once with HSE06 and twice with dielectric-dependent PBE0, 6 runs (110 atoms): 236 to 438 s each on 16 vCPUs (AMD EPYC, Intel Xeon).", "melt and quench of the insulator on the channel with PET-MAD, 10 runs (225 atoms): 705 to 1,757 s each on 16 vCPUs (AMD EPYC, Intel Xeon).", "r²SCAN relaxation of the stack in our DFT code, 10 runs (225 atoms): 147 to 414 s each on 16 vCPUs (AMD EPYC, Intel Xeon)."]}